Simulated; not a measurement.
{"formula": "RuGa", "space_group": "Pm-3m", "property": "optical response and colour of a metal", "method": {"name": "r²SCAN", "program": "dft", "known_error": "In our tests on 21 metals, its reflectance near 633 nm missed the measured one by 4 percentage points in the median, but by 19 to 28 in copper, TiN and AuAl₂, and in an earlier test by 38 in VN."}, "notes": ["The spectrum is that of independent particles, without local fields or spin–orbit coupling. The free electrons' damping isn't calculated, but taken as 0.1 eV. The transitions between bands are smeared by 0.1 eV, and their lifetimes, which would smooth peaks and dips, are left out.", "A reflectance is a flat surface's at normal incidence, and the colour is that of its mirror reflection in daylight. They and ε are means over polarisations. The film is free-standing and has that mean ε, and the sunlight is AM1.5G. The sphere is far smaller than the wavelength, and a value for a range is a mean over photon energy. The dip is the lowest clear local minimum from 390 to 750 nm, and its place is only rough.", "The lowest plasmon is taken as the first energy at which ε₁ rises through zero with an ε₂ under 2, or under 5 if that zero is sharp. The strongest peak of energy loss can lie far higher."], "caution": "The crystal's structure or ground state is in some doubt; see the notes after the results.", "structure": {"cell": {"a": 2.998}, "sites": [["Ru", "1a", 0, 0, 0], ["Ga", "1b", 0.5, 0.5, 0.5]], "relaxed_in": "r²SCAN", "starting_structure": "a measured one from the Crystallography Open Database"}, "values": {"unscreened_plasma_energy_of_free_electrons_eV": 7.6, "lowest_plasmon_eV": 1.95, "interband_onset_eV": null, "width_of_clear_window_above_plasmon_eV": 0.0, "reflectance_percent": {"450 nm": 45, "550 nm": 31, "633 nm": 27, "650 nm": 35}, "permittivity_at_633_nm": {"ε1": 0.16, "ε2": 4.1}, "dip_in_reflectance": {"wavelength_nm": 610, "reflectance_percent": 23}, "interband_ε2": {"0.5 eV": 30, "0.75 eV": 9.1, "1 eV": 4.1, "1.25 eV": 2.2, "1.5 eV": 1.6, "2 eV": 3.6, "3 eV": 11, "5 eV": 5.4}, "colour_CIELAB": {"L*": 63, "a*": -3, "b*": -16, "C*": 17}, "sunlight_absorbed_by_an_opaque_piece_percent": 35, "daylight_through_a_10_nm_film_percent": 49, "absorption_of_a_small_sphere_in_water_um2_per_um3": {"400 to 700 nm": 21, "700 to 1350 nm": 7.2}, "mean_interband_ε2_from_800_to_2500_nm": 6.9}, "ground_state": {"method": "r²SCAN", "program": "dft", "energy_above_hull_meV_per_atom": 5, "magnetic_order": "none"}, "notes_on_the_results": {"notes": ["With the transitions between bands, the lowest plasmon lies at 1.95 eV, where the mean ε₁ rises through zero and ε₂, with the free electrons' part, is 4.1. With such a loss a zero counts only if its width is under a fifth of its energy, and this one's is 0.35 eV.", "Up to 8 eV, the mean ε₂ of the transitions between bands has local peaks of 14 at 2.6 eV and 15 at 3.8 eV. It is already over 1 at 0.3 eV, the lowest energy that is looked at, so no onset is given. It is over 1 at the plasmon, so no clear window, in which it would stay under 1, opens there.", "Between 0.5 and 5 eV, a small sphere of it in water absorbs with its most prominent peak at 1.81 eV, where its cross-section for each volume is 54 μm² per μm³ and ε is −3.5 + 3.6i. By 5 eV that cross-section has risen further, to 75. The sphere's plasmon needs ε₁ near −3.5 and a small ε₂.", "The remaining notes are on the crystal's structure and ground state.", "Learned potentials relaxed some other structures of this formula and put them higher, and DFT didn't calculate them, so one may still be lower."]}, "run_times": {"this_property": ["r²SCAN single point with independent-particle optics (2 atoms, 2,000 k-points, 15 empty bands): 12 s on 4 vCPUs (AMD EPYC)."]}}